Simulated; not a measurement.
{"material": "Tl(0001) on GaPO₄(01−12) (berlinite structure)", "family": "metal films on oxides and halides", "design": {"metal": "Tl(0001)", "substrate": "GaPO4(01-12)"}, "interface": "Tl(0001) on GaPO₄(01−12) (berlinite structure)", "metal_structure": "hcp", "model": "A clean film on a clean face, at 0 K. It is strained to a common cell with at least six of its atoms to a layer, and never to a smaller one or a multiple of that, even where the two lattices match, so it usually meets the face at many different sites. The work of adhesion is the work to part them, or twice the metal's surface energy if that is less. The contact angle follows from it by the Young–Dupré equation.", "method": "r²SCAN+rVV10 with PAW at 450 eV, in the DFT code. The learned potential PET-MAD searched for the face's reconstruction and the film's placing, and DFT relaxed the lowest that it found, with the ceramic's lower half held and the film's outer layers rigid. There is no dipole correction. Each material's crystal and surface energy, and an insulator's band edges, were calculated once beforehand, and aren't among this design's timed runs.", "check_against_measurements": {"summary": "The work of adhesion was compared with published wetting, mostly read at second hand (Harding 1970, Ogino 1973, Li 1992, Gladkikh 2015, and others). Nearly all is of liquid drops, whose works were divided by 0.78, the median ratio of the liquids' measured tensions to the calculated surface energies. On 46 pairs, changes were 0.73 J/m² off, against 0.84 for predicting none, but changes of substrate alone were no better than predicting none, and Fe, Co and Ni on silica came out about 1 J/m² too low. So the least change is supported only for a change of metal. A single contact angle, fitted to all pairs, does better, at 0.60. Pairs that reacted in the laboratory were left out, though some are allowed here, such as Ti on MgO. The angle was not scored, and the height and the barrier are unchecked. Three pairs that were found later, on Y₂O₃ and BaTiO₃, were missed by 0.4 to 0.6 J/m², and leave those figures nearly as they are. Only 16 of the listed crystals were compared, so the rest are unchecked, as are films of Sb, Bi and compounds.", "properties": {"work of adhesion": {"bar": "missed, with an error in a change of 0.73 J/m² where at most 0.45 was allowed, and 73% of signs right where 80% were needed", "least_change_taken_as_resolved": "0.8 J/m²"}}, "failed": {"a work of adhesion's change between two substrates": "an error in a change of 0.68 J/m², against a bar of 0.45 and 0.60 for predicting no change"}}, "warnings": ["To fit the cell, the film is strained by over 7% in one direction, far more than a thick film would hold. The work to part is that strained film's, while the metal's surface energy, which sets the contact angle and caps the work of adhesion, is the unstrained one."], "caution": "Some of these results are doubtful; see the notes after them.", "work_of_adhesion_J_per_m2": 0.65, "work_to_part_J_per_m2": 0.65, "work_to_part_before_sides_relax_J_per_m2": 1.68, "work_to_part_by_PET_MAD_J_per_m2": 0.28, "given_back_as_sides_relax_J_per_m2": {"film": 0.07, "ceramic": 0.96}, "contact_angle_degrees": 67, "metal_surface_energy_J_per_m2": 0.47, "ceramic_surface_energy_mean_of_both_faces_J_per_m2": 1.03, "first_layer_above_highest_ceramic_atom_angstrom": 1.37, "first_layer_to_nearest_ceramic_atom": {"Tl–O": {"least_angstrom": 2.51, "mean_angstrom": 2.84, "film_atoms": 13, "film_atoms_near_the_least": 8, "near_means_within_angstrom": 0.35}, "Tl–Ga": {"least_angstrom": 2.74, "mean_angstrom": 3.69, "film_atoms": 13, "film_atoms_near_the_least": 3, "near_means_within_angstrom": 0.35}, "Tl–P": {"least_angstrom": 3.37, "mean_angstrom": 3.84, "film_atoms": 13, "film_atoms_near_the_least": 5, "near_means_within_angstrom": 0.35}}, "in_the_top_angstrom_of_a_cell_of_the_bare_face": "5 O", "area_angstrom2": 134.3, "film_principal_strains": [0.0672, -0.0819], "angle_as_laid_between_film_shortest_in_plane_bond_and_face_shortest_repeat_degrees": 17.6, "k_mesh": [3, 2, 1], "electron_barrier_with_HSE06_edges_eV": 2.64, "ceramic_HSE06_gap_on_its_mesh_eV": 6.73, "barrier_range_over_the_middle_atoms_eV": 0.74, "barrier_definition": "The bulk's HSE06 conduction edge, lined up on the electrostatic potential at the slab's middle atoms, less the slab's r²SCAN+rVV10 Fermi level. The range is the span of those atoms' line-ups. That span is between single sites of a thin, relaxed slab, and isn't the mean's error. In 173 test designs the innermost atoms alone moved the mean by at most about 0.25 eV.", "bulk_HSE06_and_r2SCAN_edges_seconds_on_16_CPUs": 39, "crystals": ["GaPO₄ is indexed in P3121, with a = 4.845 Å, c = 11.027 Å, as DFT relaxed it. It started from the Crystallography Open Database's entry 1518035, which PET-MAD relaxed first."], "structure_relaxed_by_PET_MAD": {"cell_angstrom": [[-9.69, 0.0, 0.0], [-4.845, -13.857, 0.0], [0.0, 0.0, 30.92]], "elements": ["O", "O", "O", "O", "O", "O", "O", "O", "Ga", "Ga", "P", "P", "O", "O", "O", "O", "Ga", "Ga", "P", "P", "O", "O", "O", "O", "P", "P", "Ga", "Ga", "O", "O", "O", "O", "O", "O", "O", "O", "O", "O", "O", "O", "O", "O", "O", "O", "Ga", "Ga", "P", "P", "O", "O", "O", "O", "Ga", "Ga", "P", "P", "O", "O", "O", "O", "P", "P", "Ga", "Ga", "O", "O", "O", "O", "O", "O", "O", "O", "O", "O", "O", "O", "O", "O", "O", "O", "Ga", "Ga", "P", "P", "O", "O", "O", "O", "Ga", "Ga", "P", "P", "O", "O", "O", "O", "P", "P", "Ga", "Ga", "O", "O", "O", "O", "O", "O", "O", "O", "Tl", "Tl", "Tl", "Tl", "Tl", "Tl", "Tl", "Tl", "Tl", "Tl", "Tl", "Tl", "Tl", "Tl", "Tl", "Tl", "Tl", "Tl", "Tl", "Tl", "Tl", "Tl", "Tl", "Tl", "Tl", "Tl", "Tl", "Tl", "Tl", "Tl", "Tl", "Tl", "Tl", "Tl", "Tl", "Tl", "Tl", "Tl", "Tl", "Tl", "Tl", "Tl", "Tl", "Tl", "Tl", "Tl", "Tl", "Tl", "Tl", "Tl", "Tl", "Tl"], "positions_angstrom": [[-6.267, -1.222, 5.5], [-1.422, -1.222, 5.5], [-7.199, -8.478, 5.709], [-12.044, -8.478, 5.709], [-6.339, -6.122, 6.13], [-11.184, -6.122, 6.13], [-8.979, -12.791, 6.092], [-13.824, -12.791, 6.092], [-6.093, -9.765, 6.609], [-10.938, -9.765, 6.609], [-7.11, -2.23, 6.325], [-2.265, -2.23, 6.325], [-7.501, -3.582, 5.687], [-2.656, -3.582, 5.687], [-6.986, -11.351, 6.592], [-11.831, -11.351, 6.592], [-4.95, -0.488, 6.599], [-9.795, -0.488, 6.599], [-6.881, -7.408, 6.788], [-11.726, -7.408, 6.788], [-6.114, -2.76, 7.419], [-1.269, -2.76, 7.419], [-9.23, -10.346, 6.568], [-4.385, -10.346, 6.568], [-8.465, -11.621, 6.932], [-13.31, -11.621, 6.932], [-6.434, -4.553, 7.031], [-11.279, -4.553, 7.031], [-8.344, -1.556, 6.93], [-3.499, -1.556, 6.93], [-5.805, -8.182, 7.597], [-10.65, -8.182, 7.597], [-8.067, -6.995, 7.692], [-3.222, -6.995, 7.692], [-6.002, -0.012, 8.04], [-1.157, -0.012, 8.04], [-8.584, -11.942, 8.437], [-13.429, -11.942, 8.437], [-5.961, -5.197, 8.71], [-10.806, -5.197, 8.71], [-9.041, -3.606, 9.437], [-4.196, -3.606, 9.437], [-6.501, -10.238, 9.442], [-11.346, -10.238, 9.442], [-8.364, -7.384, 9.5], [-3.519, -7.384, 9.5], [-5.938, -0.452, 9.506], [-1.093, -0.452, 9.506], [-6.674, -1.775, 9.761], [-1.829, -1.775, 9.761], [-9.314, -8.895, 9.894], [-4.469, -8.895, 9.894], [-7.497, -11.7, 9.899], [-12.342, -11.7, 9.899], [-5.082, -4.771, 9.899], [-9.927, -4.771, 9.899], [-9.314, -0.648, 9.904], [-4.469, -0.648, 9.904], [-6.694, -7.782, 10.169], [-11.537, -7.781, 10.162], [-5.924, -9.082, 10.305], [-10.769, -9.082, 10.304], [-8.364, -2.16, 10.319], [-3.52, -2.161, 10.323], [-6.514, -13.179, 10.431], [-11.359, -13.18, 10.429], [-9.003, -5.909, 10.321], [-4.158, -5.909, 10.32], [-5.969, -4.442, 11.128], [-10.814, -4.44, 11.127], [-8.593, -11.45, 11.37], [-13.435, -11.462, 11.375], [-5.961, -9.502, 11.824], [-10.819, -9.501, 11.823], [-8.098, -2.552, 12.129], [-3.243, -2.552, 12.135], [-5.762, -1.537, 12.208], [-0.919, -1.513, 12.219], [-8.578, -7.677, 12.106], [-3.71, -7.667, 12.097], [-5.934, -5.02, 12.86], [-10.77, -5.01, 12.86], [-8.415, -11.835, 12.844], [-13.244, -11.84, 12.85], [-9.196, -13.091, 13.233], [-14.049, -13.073, 13.259], [-6.856, -6.491, 13.537], [-11.698, -6.473, 13.548], [-4.571, -9.082, 12.94], [-9.445, -9.082, 12.964], [-6.902, -2.22, 13.027], [-2.053, -2.207, 13.036], [-6.934, -12.114, 13.158], [-11.768, -12.134, 13.157], [-9.078, -5.468, 13.385], [-4.235, -5.464, 13.379], [-8.355, -6.82, 13.379], [-3.502, -6.811, 13.374], [-6.048, -13.697, 12.983], [-10.885, -13.722, 12.98], [-8.852, -10.631, 13.711], [-3.966, -10.616, 13.706], [-6.447, -3.501, 13.761], [-1.583, -3.486, 13.765], [-7.153, -1.081, 14.064], [-2.318, -1.066, 14.066], [-8.948, -7.826, 14.422], [-4.098, -7.828, 14.402], [-7.534, -8.719, 16.937], [-10.87, -9.804, 17.004], [-11.198, -12.981, 17.065], [-11.622, -16.167, 16.811], [-12.006, -19.374, 17.067], [-14.184, -10.896, 16.848], [-14.558, -14.086, 17.108], [-14.996, -17.279, 16.811], [-10.561, -6.613, 16.952], [-7.846, -11.928, 16.99], [-8.216, -15.132, 16.752], [-18.353, -18.341, 16.977], [-13.909, -7.69, 17.134], [-6.012, -7.18, 19.944], [-9.3, -8.264, 19.842], [-9.648, -11.455, 19.872], [-10.013, -14.666, 19.852], [-10.393, -17.846, 19.862], [-12.63, -9.346, 19.885], [-13.023, -12.533, 19.883], [-13.36, -15.75, 19.86], [-13.808, -18.915, 19.868], [-6.271, -10.406, 19.847], [-16.391, -13.598, 19.88], [-16.714, -16.782, 19.803], [-12.294, -6.118, 19.909], [-7.54, -8.625, 22.661], [-10.894, -9.691, 22.661], [-11.267, -12.889, 22.661], [-11.64, -16.087, 22.661], [-12.013, -19.284, 22.661], [-14.249, -10.757, 22.661], [-14.621, -13.955, 22.661], [-14.994, -17.153, 22.661], [-10.522, -6.494, 22.661], [-7.913, -11.823, 22.661], [-8.286, -15.021, 22.661], [-18.348, -18.218, 22.661], [-13.876, -7.559, 22.661], [-6.298, -7.204, 25.42], [-9.652, -8.27, 25.42], [-10.025, -11.468, 25.42], [-10.398, -14.666, 25.42], [-10.77, -17.863, 25.42], [-13.006, -9.336, 25.42], [-13.379, -12.534, 25.42], [-13.752, -15.731, 25.42], [-14.124, -18.929, 25.42], [-6.671, -10.402, 25.42], [-16.733, -13.6, 25.42], [-17.106, -16.797, 25.42], [-12.634, -6.138, 25.42]]}, "structure_relaxed_by_DFT": {"cell_angstrom": [[-9.69, 0.0, 0.0], [-4.845, -13.857, 0.0], [0.0, 0.0, 30.92]], "elements": ["O", "O", "O", "O", "O", "O", "O", "O", "Ga", "Ga", "P", "P", "O", "O", "O", "O", "Ga", "Ga", "P", "P", "O", "O", "O", "O", "P", "P", "Ga", "Ga", "O", "O", "O", "O", "O", "O", "O", "O", "O", "O", "O", "O", "O", "O", "O", "O", "Ga", "Ga", "P", "P", "O", "O", "O", "O", "Ga", "Ga", "P", "P", "O", "O", "O", "O", "P", "P", "Ga", "Ga", "O", "O", "O", "O", "O", "O", "O", "O", "O", "O", "O", "O", "O", "O", "O", "O", "Ga", "Ga", "P", "P", "O", "O", "O", "O", "Ga", "Ga", "P", "P", "O", "O", "O", "O", "P", "P", "Ga", "Ga", "O", "O", "O", "O", "O", "O", "O", "O", "Tl", "Tl", "Tl", "Tl", "Tl", "Tl", "Tl", "Tl", "Tl", "Tl", "Tl", "Tl", "Tl", "Tl", "Tl", "Tl", "Tl", "Tl", "Tl", "Tl", "Tl", "Tl", "Tl", "Tl", "Tl", "Tl", "Tl", "Tl", "Tl", "Tl", "Tl", "Tl", "Tl", "Tl", "Tl", "Tl", "Tl", "Tl", "Tl", "Tl", "Tl", "Tl", "Tl", "Tl", "Tl", "Tl", "Tl", "Tl", "Tl", "Tl", "Tl", "Tl"], "positions_angstrom": [[-6.267, -1.222, 5.5], [-1.422, -1.222, 5.5], [-7.199, -8.478, 5.709], [-12.044, -8.478, 5.709], [-6.339, -6.122, 6.13], [-11.184, -6.122, 6.13], [-8.979, -12.791, 6.092], [-13.824, -12.791, 6.092], [-6.093, -9.765, 6.609], [-10.938, -9.765, 6.609], [-7.11, -2.23, 6.325], [-2.265, -2.23, 6.325], [-7.501, -3.582, 5.687], [-2.656, -3.582, 5.687], [-6.986, -11.351, 6.592], [-11.831, -11.351, 6.592], [-4.95, -0.488, 6.599], [-9.795, -0.488, 6.599], [-6.881, -7.408, 6.788], [-11.726, -7.408, 6.788], [-6.114, -2.76, 7.419], [-1.269, -2.76, 7.419], [-9.23, -10.346, 6.568], [-4.385, -10.346, 6.568], [-8.465, -11.621, 6.932], [-13.31, -11.621, 6.932], [-6.434, -4.553, 7.031], [-11.279, -4.553, 7.031], [-8.344, -1.556, 6.93], [-3.499, -1.556, 6.93], [-5.805, -8.182, 7.597], [-10.65, -8.182, 7.597], [-8.067, -6.995, 7.692], [-3.222, -6.995, 7.692], [-6.002, -0.012, 8.04], [-1.157, -0.012, 8.04], [-8.584, -11.942, 8.437], [-13.429, -11.942, 8.437], [-5.961, -5.197, 8.71], [-10.806, -5.197, 8.71], [-9.041, -3.606, 9.437], [-4.196, -3.606, 9.437], [-6.501, -10.238, 9.442], [-11.346, -10.238, 9.442], [-8.364, -7.384, 9.5], [-3.519, -7.384, 9.5], [-5.938, -0.452, 9.506], [-1.093, -0.452, 9.506], [-6.674, -1.775, 9.761], [-1.829, -1.775, 9.761], [-9.314, -8.895, 9.894], [-4.469, -8.895, 9.894], [-7.497, -11.7, 9.899], [-12.342, -11.7, 9.899], [-5.082, -4.771, 9.899], [-9.927, -4.771, 9.899], [-9.314, -0.648, 9.904], [-4.469, -0.648, 9.904], [-6.721, -7.795, 10.194], [-11.532, -7.784, 10.141], [-5.929, -9.095, 10.318], [-10.773, -9.102, 10.336], [-8.358, -2.151, 10.349], [-3.519, -2.153, 10.335], [-6.524, -13.169, 10.345], [-11.384, -13.176, 10.346], [-9.021, -5.931, 10.34], [-4.168, -5.914, 10.312], [-5.997, -4.386, 11.061], [-10.849, -4.433, 11.085], [-8.54, -11.437, 11.356], [-13.384, -11.399, 11.371], [-5.964, -9.527, 11.81], [-10.919, -9.593, 11.778], [-8.374, -2.674, 12.103], [-3.526, -2.705, 12.075], [-6.556, -1.186, 12.956], [-1.773, -1.163, 12.979], [-9.074, -7.848, 12.869], [-3.743, -7.686, 12.051], [-6.07, -4.96, 12.777], [-10.861, -4.947, 12.837], [-8.416, -11.889, 12.819], [-13.22, -11.907, 12.82], [-9.179, -13.196, 13.055], [-14.046, -13.153, 13.082], [-7.003, -6.496, 13.068], [-11.818, -6.418, 13.527], [-4.547, -9.157, 12.889], [-10.155, -9.292, 13.461], [-7.524, -2.316, 13.346], [-2.733, -2.307, 13.339], [-6.947, -12.092, 13.222], [-11.763, -12.124, 13.182], [-9.194, -5.352, 13.412], [-4.386, -5.489, 13.334], [-8.434, -6.691, 13.634], [-3.6, -6.804, 13.312], [-5.985, -13.554, 13.959], [-10.783, -13.581, 13.942], [-8.96, -10.754, 13.714], [-4.046, -10.696, 13.699], [-6.673, -3.571, 13.763], [-1.86, -3.548, 13.775], [-8.382, -1.974, 14.547], [-3.668, -2.026, 14.495], [-8.382, -6.945, 15.138], [-4.165, -7.846, 14.341], [-7.467, -8.633, 16.801], [-11.183, -9.268, 16.003], [-10.822, -12.372, 16.507], [-11.46, -15.665, 16.55], [-11.928, -19.015, 16.68], [-14.008, -10.744, 16.586], [-14.372, -13.868, 16.484], [-14.844, -17.012, 16.279], [-10.541, -6.345, 16.721], [-7.567, -11.674, 16.125], [-8.068, -14.758, 16.691], [-18.284, -17.993, 16.239], [-13.982, -7.434, 16.941], [-6.048, -7.057, 19.568], [-9.317, -8.202, 19.375], [-9.306, -11.341, 19.279], [-9.954, -14.477, 19.462], [-10.312, -17.703, 19.454], [-12.398, -9.313, 19.343], [-12.777, -12.519, 19.34], [-13.358, -15.725, 19.391], [-13.8, -18.862, 19.444], [-6.032, -10.292, 19.452], [-16.152, -13.488, 19.445], [-16.697, -16.723, 19.358], [-12.328, -6.048, 19.543], [-7.4, -8.693, 22.139], [-10.754, -9.759, 22.139], [-11.127, -12.957, 22.139], [-11.5, -16.154, 22.139], [-11.872, -19.352, 22.139], [-14.108, -10.825, 22.139], [-14.481, -14.023, 22.139], [-14.854, -17.22, 22.139], [-10.382, -6.561, 22.139], [-7.773, -11.891, 22.139], [-8.145, -15.089, 22.139], [-18.208, -18.286, 22.139], [-13.736, -7.627, 22.139], [-6.158, -7.272, 24.898], [-9.512, -8.338, 24.898], [-9.885, -11.536, 24.898], [-10.257, -14.733, 24.898], [-10.63, -17.931, 24.898], [-12.866, -9.404, 24.898], [-13.239, -12.602, 24.898], [-13.612, -15.799, 24.898], [-13.984, -18.997, 24.898], [-6.53, -10.47, 24.898], [-16.593, -13.667, 24.898], [-16.966, -16.865, 24.898], [-12.493, -6.206, 24.898]]}, "notes_on_the_results": {"warnings": ["The ceramic's top, from which the height is taken, is at its highest O, and 0.78 Å above the bare face's. Of the atoms in its outer 1 Å, 4 of 11 O have risen by 0.16 to 0.78 Å, 3 of 3 Ga have risen by 0.48 to 0.81 Å, 1 of 1 P has risen by 0.32 Å and 1 of 11 O has sunk by 0.41 Å. The rest have kept their heights within 0.1 Å.", "Relaxed from where they part, the two sides would give 0.72 J/m². The work to part is less, since a side lies lower when it's relaxed as it was first made."]}, "run_times": ["search of a film's placings with PET-MAD (160 atoms): 145 s on 16 vCPUs (AMD EPYC).", "r²SCAN+rVV10 relaxation of a slab, 7 runs (52 to 160 atoms): 76 to 3,090 s each on 16 vCPUs (AMD EPYC).", "r²SCAN+rVV10 levels of a slab (160 atoms): 148 s on 16 vCPUs (AMD EPYC)."]}